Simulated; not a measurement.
{"formula": "HgTl2S", "space_group": "R3m", "property": "plasma frequency and Fermi velocity", "method": {"name": "r²SCAN+rVV10", "program": "The DFT code and BoltzTraP2 26.3.1", "known_error": "In our tests on 28 metals, its plasma frequencies missed the measured ones by 13% in the median and were mostly too high, most of all in the magnets Fe and FeSn, at 1.7 and 2.6 times the measured."}, "notes": ["BoltzTraP2 interpolated the bands from 564 irreducible k-points. The sums over the Fermi surface are at 300 K, without spin–orbit coupling. The plasma frequency is Drude's, unscreened. All electrons are taken to have one mean free path λ, which isn't calculated. Correlations that make electrons heavier are left out."], "caution": "Some of these results are doubtful; see the notes after them.", "structure": {"cell": {"a": 4.064, "c": 24.877}, "sites": [["Hg", "3a", 0, 0, 0], ["Tl", "3a", 0, 0, 0.2346], ["Tl", "3a", 0, 0, 0.4315], ["S", "3a", 0, 0, 0.8329]], "relaxed_in": "r²SCAN+rVV10", "starting_structure": "a calculated one from the Alexandria database"}, "values": {"plasma_frequency_eV": 1.44, "rms_fermi_velocity_1e5_m_per_s": 4.91, "resistivity_times_mean_free_path_1e-16_ohm_m2": 122, "lowest_plasma_frequency_eV": 1.24, "highest_plasma_frequency_eV": 1.79, "resistivity_times_mean_free_path_along_best_axis_1e-16_ohm_m2": 90.6, "resistivity_times_mean_free_path_along_worst_axis_1e-16_ohm_m2": 148}, "ground_state": {"method": "r²SCAN+rVV10", "program": "dft", "energy_above_hull_meV_per_atom": 46, "magnetic_order": "none"}, "notes_on_the_results": {"notes": ["The plasma frequency is 1.24 eV in the ab plane and 1.79 along c, with a root mean square of 1.44. On their own k-mesh, these sums have 0.098 states per eV and atom at the Fermi level.", "The resistivity times λ is 148 × 10⁻¹⁶ Ω m² in the ab plane and 90.6 along c, with a harmonic mean of 122.", "In this method it has few carriers, whose number rests on a slight overlap of the bands, so these figures are only rough."]}, "run_times": {"this_property": ["r²SCAN+rVV10 single point with band energies, 2 runs (4 atoms, 400 k-points): 7 s (bands at 80 k-points) and 10 s (bands at 213 k-points) on 4 vCPUs (AMD EPYC).", "r²SCAN+rVV10 single point with band energies, 3 runs (4 atoms, 400 k-points): from 7 s (bands at 320 k-points) to 8 s (bands at 564 k-points) on 16 vCPUs (AMD EPYC), summing to 22 s.", "BoltzTraP2, band interpolation and Boltzmann transport, 3 runs (4 atoms, 3 bands): from 4 s (213 irreducible k-points) to 7 s (564 irreducible k-points) on 4 vCPUs (AMD EPYC), summing to 16 s.", "Together these used 8.1 vCPU-minutes."]}}